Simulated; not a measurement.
{"series": "The resistance of the Σ3 (331)/(5 5 11)[1-10] asymmetric tilt boundary in cubic conductors", "what_changes": "the conductor, and with it any crystal structure and the boundary's lowest form, such as which element lies on its plane", "about": "These values are gathered from the members' own records, and the series may have further members that aren't given here. A pair of members is compared in the methods that have both. The methods disagree on it if two put it in opposite orders, each by more than any stated margin, and it's otherwise too close to tell if one is within that margin. Signs are counted likewise. A percentage is null where the mean size is within the margin. Agreement between methods doesn't show that they're right.", "quantities": [{"quantity": "the specific resistance at 300 K, in fΩ m²", "methods_and_checks": [{"for": ["Cu (fcc)", "Al (fcc)", "Rh (fcc)"], "about": "Landauer transmission from plane-wave DFT, in r²SCAN, PBEsol and LAK (the meta-GGA of Lebeda, Aschebrock and Kümmel), across one flat, ordered boundary that r²SCAN relaxed from potentials' proposals. The resistance leaves out the perfect crystals' ballistic one. This method missed its lab check. As a share of what measured polycrystals show for each boundary crossed, which is itself uncertain by up to twofold, the median resistance of clean coincidence boundaries was about 90% in Al, 20% in Cu and 20% in Ni. Against less certain measurements it was about 50% in Au and 80% in Mo. Aluminium's coherent twin resisted 9 times as much as in its one measurement, in each of two programs. Earlier studies by this method missed too, as real boundaries in bulk metals resisted more than the calculated ones."}, {"for": ["Ir (fcc)"], "about": "Landauer transmission from plane-wave DFT, in r²SCAN, PBEsol, LAK (the meta-GGA of Lebeda, Aschebrock and Kümmel) and PBEsol+SOC (with spin–orbit coupling), across one flat, ordered boundary that r²SCAN relaxed from potentials' proposals. The resistance leaves out the perfect crystals' ballistic one. This method missed its lab check. As a share of what measured polycrystals show for each boundary crossed, which is itself uncertain by up to twofold, the median resistance of clean coincidence boundaries was about 90% in Al, 20% in Cu and 20% in Ni. Against less certain measurements it was about 50% in Au and 80% in Mo. Aluminium's coherent twin resisted 9 times as much as in its one measurement, in each of two programs. Earlier studies by this method missed too, as real boundaries in bulk metals resisted more than the calculated ones."}], "members": [{"member": "Cu (fcc)", "r²SCAN": 0.0954, "PBEsol": 0.0946, "LAK": 0.0989}, {"member": "Al (fcc)", "r²SCAN": 0.225, "PBEsol": 0.208, "LAK": 0.23}, {"member": "Ir (fcc)", "note": "In the transmission's longer slab r²SCAN leaves a force of 0.10 eV/Å on a relaxed atom.", "r²SCAN": 0.257, "PBEsol": 0.253, "LAK": 0.265, "PBEsol+SOC": 0.293}, {"member": "Rh (fcc)", "r²SCAN": 0.192, "PBEsol": 0.198, "LAK": 0.184}], "agreement": {"margin": 0.02, "all methods": {"on_each_member's_sign": {"agree": 4, "disagree": 0}, "on_each_pair's_order": {"agree": 5, "disagree": 0, "too_close_to_tell": 1}}, "PBEsol against r²SCAN": {"on_each_member's_sign": {"agree": 4, "disagree": 0}, "on_each_pair's_order": {"agree": 5, "disagree": 0, "too_close_to_tell": 1}, "mean_difference": -0.00395, "mean_absolute_difference_as_percent_of_the_mean_size": 3.6, "mean_absolute_difference_in_changes_between_members_as_percent_of_their_mean_size": 13.9}, "LAK against r²SCAN": {"on_each_member's_sign": {"agree": 4, "disagree": 0}, "on_each_pair's_order": {"agree": 6, "disagree": 0}, "mean_difference": 0.00213, "mean_absolute_difference_as_percent_of_the_mean_size": 3.2, "mean_absolute_difference_in_changes_between_members_as_percent_of_their_mean_size": 9.6}}}]}